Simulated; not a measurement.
{"formula": "La3Ni2O6", "space_group": "I4/mmm", "property": "relaxed structure and formation energy", "method": {"name": "r²SCAN+U (U = 2.4 eV on Ni)", "program": "dft", "known_error": "On oxides and halides with a U in our tests, it missed measured formation enthalpies by 0.03 eV per atom and volumes by 1% on average."}, "notes": ["The hull is built from a list of measured and predicted phases of these elements, in the same method. Most of those were relaxed by a learned potential and then loosely by DFT, which in a few left the potential's cell as it was.", "The energies of the metals with a U, and of O₂, F₂ and Cl₂, each have a shift that is fitted to measured formation enthalpies.", "A label such as La1 counts that element's sites, in the structure's order.", "The formation energy is relative to double hcp La, Ni's fitted energy and O₂'s fitted energy.", "Our list of phases has no other structure of this formula, so none was compared.", "Its gap is called direct or indirect in the zone of the magnetic cell, which is twice as large as the crystal's primitive cell and folds its bands.", "In our tests on oxides, the gap in r²SCAN with a U missed measured ones by 0.5 eV on average, and was about as often too wide as too narrow.", "r²SCAN+U can choose the wrong magnetic order, or give one to a crystal that really has none."], "caution": "Some of these results are doubtful; see the notes after them.", "values": {"formation_energy_eV_per_atom": -2.817, "energy_above_hull_meV_per_atom": 91, "band_gap_eV": 1.58, "gap_is_direct": false, "least_direct_gap_eV": 1.71, "density_g_per_cm3": 6.76, "volume_Å3_per_atom": 14.07, "magnetic_order": "antiferromagnetic", "kind_of_order_is_decided_in_this_method": true, "net_moment_μB_per_formula_unit": 0.0, "dimensions_of_bonding": 3, "is_polar": false, "nearest_neighbours_Å": {"Ni–O": 2.03, "La–O": 2.38}, "neighbours": {"La1": "8 O at 2.56 Å and 8 Ni at 3.17 Å [LaO₈ cube]", "La2": "8 O (4 at 2.38 and 4 at 2.78 Å) [LaO₈ cube]", "Ni": "4 O at 2.03 Å, 1 Ni at 2.76 Å and 4 La at 3.17 Å [NiO₄ square]", "O1": "4 La at 2.38 Å", "O2": "2 Ni at 2.03 Å (169° apart) and 4 La (2 at 2.56 and 2 at 2.78 Å)"}, "shortest_distances_of_other_pairs_Å": {"La–La": 3.49}, "lowest_mixture_of_other_formulas": [{"formula": "La2O3", "space_group": "P-3m1", "share_of_atoms": 0.682, "formation_energy_eV_per_atom": -3.771, "structure_is_from": "the Materials Project"}, {"formula": "NiO", "space_group": "Fm-3m", "share_of_atoms": 0.273, "formation_energy_eV_per_atom": -1.234, "structure_is_from": "the Materials Project"}, {"formula": "Ni", "share_of_atoms": 0.045}], "energy_above_that_mixture_meV_per_atom": 91}, "measured": ["Measured at 298 K: a = 3.969 Å and c = 19.315 Å (Poltavets et al., Journal of the American Chemical Society, 2006; COD 4101345). The relaxed volume is 1.7% larger. In the measured cell, the relaxed fractional coordinates put every atom within 0.20 Å of its measured place.", "Measurements find no magnetic order, down to 5 K, by nuclear magnetic resonance (quoted by Bernal et al., arXiv:1903.11706, 2019).", "Measured: volume 13.83 Å³/atom (298 K, diffraction)."], "structure": {"cell": {"a": 4.036, "c": 18.999}, "sites": [["La", "2a", 0, 0, 0], ["La", "4e", 0, 0, 0.1834], ["Ni", "4e", 0, 0, 0.4274], ["O", "4d", 0, 0.5, 0.25], ["O", "8g", 0, 0.5, 0.0829]], "relaxed_in": "r²SCAN+U (U = 2.4 eV on Ni)", "before_relaxation": {"source": "a measured one from the Crystallography Open Database", "space_group": "I4/mmm", "cell": {"a": 3.969, "c": 19.315}, "sites": [["La", "2a", 0, 0, 0], ["La", "4e", 0, 0, 0.183], ["Ni", "4e", 0, 0, 0.4174], ["O", "4d", 0, 0.5, 0.25], ["O", "8g", 0, 0.5, 0.0838]]}}, "notes_on_the_results": {"notes": ["A learned potential took the first steps in at least one of the crystal's relaxations, and DFT finished the one that gave this structure. No distortion of lower symmetry was looked for, except any that an order of spins or orbitals brings, so the crystal may be unstable against one.", "The lowest calculated mixture of competing phases rests on the fitted energy of Ni, with which that metal's compounds are usually off by 0.1 eV for each of its atoms, and seldom by over 0.3. Alloys and other metal-rich compounds of Ni are left out in r²SCAN+U, and one of them might lower the mixture.", "Occupations of the d shells' natural orbitals, out of 1 for each spin, with U = 2.4 eV on Ni: Ni, majority 0.99 × 4, 0.97 and minority 0.99, 0.98 × 2, 0.37, 0.19.", "The electrons with a U may settle in several states, and this is the lowest that a search found in this cell."]}, "run_times": {"relaxation_and_ground_state": ["r²SCAN+U single point, 25 runs: from 7 s (11 atoms, 147 k-points, light settings) to 1.9 min (22 atoms, 64 k-points, spin-polarised, light settings) on 4 vCPUs (AMD EPYC), summing to 13 min.", "r²SCAN+U single point, 10 runs (spin-polarised): from 8 s (22 atoms, 100 k-points, light settings) to 39 s (22 atoms, 160 k-points) on 16 vCPUs, summing to 3.5 min.", "r²SCAN+U search for the lowest filling of the orbitals, 4 runs (11 atoms, 25 k-points, spin-polarised, light settings): 7 to 56 s each on 4 vCPUs (AMD EPYC), summing to 1.9 min.", "r²SCAN+U relaxation, 3 runs (spin-polarised): from 20 s (11 atoms, 256 k-points, 4 steps) to 1.7 min (22 atoms, 32 k-points, 6 steps) on 16 vCPUs, summing to 3.7 min.", "r²SCAN+U relaxation (11 atoms, 100 k-points, spin-polarised, 6 steps): 65 s on 4 vCPUs (AMD EPYC).", "r²SCAN+U single point, 28 runs (spin-polarised): from 6 s (22 atoms, 24 k-points, light settings) to 3.5 min (11 atoms, 64 k-points) on 16 vCPUs (Intel Xeon), summing to 27 min.", "r²SCAN+U search for the lowest filling of the orbitals, 2 runs (22 atoms, 15 k-points, spin-polarised, light settings): 8 to 10 s each on 16 vCPUs (Intel Xeon).", "r²SCAN+U relaxation, 5 runs (spin-polarised): from 47 s (11 atoms, 147 k-points, 6 steps) to 4.8 min (22 atoms, 75 k-points, 8 steps) on 16 vCPUs (Intel Xeon), summing to 9.0 min.", "r²SCAN+U single point with band energies, 3 runs (22 atoms, 160 k-points, spin-polarised): from 1.8 min (bands at 19 k-points) to 3.0 min (bands at 39 k-points) on 16 vCPUs (Intel Xeon), summing to 7.3 min.", "Together these used 15 vCPU-hours."]}}